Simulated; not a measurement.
{"formula": "C35H30BrFN4O4", "space_group": "P1", "property": "orbital make-up of the electronic states", "method": {"name": "r²SCAN+rVV10, with Löwdin's projections of the states", "program": "our DFT code", "known_error": "In our tests on 61 crystals, our DFT code and VASP agreed within 0.05 eV on a centre and 1 point on a share nine times in ten, but another choice of orbitals often changes a share by 10 to 60% of itself, and typically moves a centre by 0.1 eV, or by 0.3 for an early metal's d and 0.7 for a metal's p."}, "notes": ["Our DFT code projects the states on free atoms' orbitals, made orthogonal by Löwdin's method, and our own script averages over energy, so counts and shares are approximate.", "A shell's centre is the mean energy of the middle 80% of its filled states, over all its element's atoms, and its marks are the means around their 10% and 90% points. Its count includes its share of the bonds, so a formally empty shell has one too.", "Energies are from the valence-band top, and states are counted down to −12 eV. A shell may have gaps between its marks, so its centre is a mean and needn't be a level. Weight in a distant band can pull a mark far out, and the centre too.", "The shares of the highest filled and the lowest empty state are means over any states that are degenerate with them. Those within 0.3 eV can differ, since a flatter band nearby can outweigh that state.", "The rest of the states lies in shells that aren't named, such as most elements' outer s, or in no orbital, as between the atoms.", "These states are calculated without spin–orbit coupling, which would split Br 4p.", "The remaining notes are on the crystal's structure and ground state.", "In a crystal of molecules, the gap in r²SCAN+rVV10 was typically 35 to 45% narrower than by G₀W₀ in our tests."], "caution": "Some of these results are doubtful; see the notes after them.", "values": {"filled_shells": {"C 2p": {"electrons_per_atom": 2.7, "centre_eV": -4.82, "lower_mark_eV": -9.3, "upper_mark_eV": -1.1}, "H 1s": {"electrons_per_atom": 0.7, "centre_eV": -5.27, "lower_mark_eV": -9.3, "upper_mark_eV": -2.9}, "O 2p": {"electrons_per_atom": 4.6, "centre_eV": -3.74, "lower_mark_eV": -7.4, "upper_mark_eV": -1.0}, "N 2p": {"electrons_per_atom": 3.3, "centre_eV": -5.31, "lower_mark_eV": -10.4, "upper_mark_eV": -0.8}, "Br 4p": {"electrons_per_atom": 5.0, "centre_eV": -2.49, "lower_mark_eV": -5.8, "upper_mark_eV": -1.1}, "F 2p": {"electrons_per_atom": 5.3, "centre_eV": -6.11, "lower_mark_eV": -9.3, "upper_mark_eV": -3.8}}, "shares_within_0.3_eV_of_the_valence_band_top_percent": {"C 2p": 63, "N 2p": 22, "O 2p": 10, "Br 4p": 2, "H 1s": 1, "the rest": 1}, "shares_within_0.3_eV_of_the_conduction_band_bottom_percent": {"C 2p": 56, "N 2p": 23, "O 2p": 10, "F 2p": 4, "Br 4p": 1, "the rest": 6}, "shares_of_the_highest_filled_state_percent": {"C 2p": 63, "N 2p": 23, "O 2p": 10, "Br 4p": 2, "H 1s": 1, "the rest": 1}, "shares_of_the_lowest_empty_state_percent": {"C 2p": 56, "N 2p": 23, "O 2p": 10, "F 2p": 3, "Br 4p": 1, "the rest": 6}}, "structure": {"cell": {"a": 8.289, "b": 9.558, "c": 11.259, "alpha": 109.7, "beta": 95, "gamma": 111.38}, "sites": [["C", "1a", 0, 0, 0], ["C", "1a", -0.016, 0.4715, 0.4746], ["C", "1a", 0.0072, 0.9641, 0.1097], ["C", "1a", 0.0265, 0.4666, 0.8912], ["C", "1a", 0.0682, 0.3314, 0.8544], ["C", "1a", 0.1157, 0.2533, 0.5004], ["C", "1a", 0.138, 0.6116, 0.8839], ["C", "1a", 0.1351, 0.4706, 0.4301], ["C", "1a", 0.1826, 0.1367, 0.5129], ["C", "1a", 0.1859, 0.084, 0.6253], ["C", "1a", 0.1996, 0.3599, 0.4422], ["C", "1a", 0.2215, 0.3445, 0.8106], ["C", "1a", 0.2693, -0.0404, 0.5783], ["C", "1a", 0.2946, 0.6269, 0.8414], ["C", "1a", 0.2984, 0.7535, 0.2628], ["C", "1a", 0.2976, 0.2209, 0.7604], ["C", "1a", 0.3335, 0.4916, 0.8056], ["C", "1a", 0.3812, 0.6592, 0.196], ["C", "1a", 0.3873, 0.8717, 0.3875], ["C", "1a", 0.4416, 0.2186, 0.9568], ["C", "1a", 0.4783, 0.3264, 0.7388], ["C", "1a", 0.5171, 0.2448, 0.2317], ["C", "1a", 0.551, 0.685, 0.253], ["C", "1a", 0.5573, 0.8994, 0.4452], ["C", "1a", 0.5892, 0.0081, 0.1247], ["C", "1a", 0.5928, 0.1671, 0.123], ["C", "1a", 0.6397, 0.8066, 0.3766], ["C", "1a", 0.6285, 0.6087, 0.7494], ["C", "1a", 0.7576, 0.7334, 0.8777], ["C", "1a", 0.7653, 0.6978, 0.9876], ["C", "1a", 0.7787, 0.2791, 0.1233], ["C", "1a", 0.8761, 0.8853, 0.8845], ["C", "1a", 0.8902, 0.8128, 0.1027], ["C", "1a", 0.8986, 0.3676, 0.5328], ["C", "1a", 0.9663, 0.2598, 0.5465], ["H", "1a", -0.0192, 0.2176, 0.8585], ["H", "1a", 0.091, 0.1178, 0.0045], ["H", "1a", 0.102, 0.0532, 0.2005], ["H", "1a", 0.1039, 0.7156, 0.9127], ["H", "1a", 0.1663, 0.7352, 0.2195], ["H", "1a", 0.2013, 0.5548, 0.3871], ["H", "1a", 0.2914, 0.0168, 0.7954], ["H", "1a", 0.3176, 0.3575, 0.4086], ["H", "1a", 0.314, 0.5654, 0.0991], ["H", "1a", 0.3814, 0.7409, 0.8374], ["H", "1a", 0.3833, 0.1576, 0.2231], ["H", "1a", 0.4529, 0.9231, 0.1131], ["H", "1a", 0.5136, 0.3571, 0.2305], ["H", "1a", 0.5735, 0.668, 0.6998], ["H", "1a", 0.6124, 0.6094, 0.1997], ["H", "1a", 0.5996, 0.2734, 0.325], ["H", "1a", 0.6211, 0.9927, 0.5426], ["H", "1a", 0.643, -0.0489, 0.0467], ["H", "1a", 0.6698, 0.0318, 0.2172], ["H", "1a", 0.6733, 0.581, 0.9841], ["H", "1a", 0.6989, 0.5515, 0.6858], ["H", "1a", 0.7743, 0.8315, 0.4201], ["H", "1a", 0.7894, 0.3998, 0.134], ["H", "1a", 0.7815, 0.3689, 0.568], ["H", "1a", 0.8131, 0.2232, 0.0332], ["H", "1a", 0.8748, 0.2921, 0.2035], ["H", "1a", 0.8717, 0.9132, 0.7987], ["H", "1a", 0.8946, 0.7847, 0.1883], ["H", "1a", 0.9012, 0.1796, 0.5927], ["H", "1a", 0.9057, 0.4579, 0.9241], ["O", "1a", 0.2956, 0.8758, 0.6316], ["O", "1a", 0.4679, 0.1107, -0.0028], ["O", "1a", 0.5137, 0.3676, 0.0117], ["O", "1a", 0.5906, 0.2787, 0.7038], ["N", "1a", 0.2517, 0.067, 0.4255], ["N", "1a", 0.3044, -0.0365, 0.4635], ["N", "1a", 0.3161, 0.1366, 0.8419], ["N", "1a", 0.4816, 0.477, 0.7605], ["Br", "1a", 0.8865, 0.6152, 0.4537], ["F", "1a", 0.0153, 0.0021, 0.6382]], "relaxed_in": "r²SCAN+rVV10", "starting_structure": "a measured one from the Crystallography Open Database"}, "ground_state": {"method": "r²SCAN+rVV10", "program": "our DFT code", "energy_above_hull_meV_per_atom": 239, "magnetic_order": "none"}, "notes_on_the_results": {"notes": ["What a shell has below the lowest energy that is counted, as in the 2s bands of N, O and F, is left out, so its count can be short. That limit may run through a band here, so the marks and centres of N 2p may depend on it.", "The remaining notes are on the crystal's structure and ground state.", "The crystal's relaxation moved far from the starting structure.", "Its volume ends 8% smaller than in the measured structure from which it began. The calculation leaves out thermal and zero-point expansion."]}, "run_times": {"this_property": ["Our DFT code, r²SCAN+rVV10 single point with density of states (75 atoms, 36 k-points, 336-point k-mesh for the density of states): 8.2 min on 16 vCPUs (AMD EPYC)."]}}